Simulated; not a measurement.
{"formula": "V3Mn4Co", "space_group": "P4/mmm", "property": "Bader charges", "method": {"name": "r²SCAN, with Bader's analysis of the density", "program": "our DFT code", "known_error": "In our tests on over 100 crystals, our DFT code's and VASP's mean charges of an element differed by 0.01 e in the median, and by about 0.3 e at most, in perchlorates, where our DFT code's match a calculation with all the electrons."}, "notes": ["Sites are numbered by element in the order of the structure's list, and are given only where an element's atoms differ by 0.05 e or more.", "A Bader charge is not an oxidation state: in a salt it's usually smaller, and in an alloy it also counts how the atoms share the space.", "Our own script averages the atoms' charges, and gives any maximum of the density on a bond between two like atoms of a non-metal or metalloid to those atoms.", "Electrons between the atoms, as in an electride, count as an atom's unless the density has a maximum there.", "The remaining notes are on the crystal's structure and ground state.", "r²SCAN puts the magnetic metals Cr, Fe and Co too low in energy beside many of their compounds, so one that has been made can seem unstable, most of all where that element is among its competing phases.", "r²SCAN can give a metal moments that are too large, or that the real one lacks, and can choose the wrong order.", "r²SCAN's large moments on V made several metals' volumes over 5% too large in our tests."], "structure": {"cell": {"a": 2.951, "c": 11.69}, "sites": [["V", "1a", 0, 0, 0], ["V", "2g", 0, 0, 0.2531], ["Mn", "2h", 0.5, 0.5, 0.1272], ["Mn", "2h", 0.5, 0.5, 0.3821], ["Co", "1b", 0, 0, 0.5]], "relaxed_in": "r²SCAN", "starting_structure": "a calculated one from the Alexandria database"}, "values": {"mean_charges_e": {"V": 0.62, "Mn": -0.33, "Co": -0.53}, "charges_of_unlike_sites_e": {"Mn1": -0.64, "Mn2": -0.02}, "mean_basin_volumes_Å3": {"V": 11.3, "Mn": 13.7, "Co": 13.2}}, "ground_state": {"method": "r²SCAN", "program": "our DFT code", "energy_above_hull_meV_per_atom": 22, "magnetic_order": "ferrimagnetic"}, "run_times": {"this_property": ["Our DFT code, r²SCAN single point with Bader charges (8 atoms, 864 k-points, spin-polarised): 94 s on 4 vCPUs (AMD EPYC)."]}}